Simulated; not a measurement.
{"formula": "Li3NbO4", "space_group": "P2/c", "property": "point defect", "of": {"defect": "N on O's site", "site": ["O", "4g", 0.2749, 0.3901, 0.4976]}, "method": {"name": "HSE06 supercell at one k-point, with the atoms held where r²SCAN left them after a search in PBEsol, and corrected for its size", "program": "VASP 6.6.1, with our DFT code for the band gap and the permittivities, and pydefect 0.10.1 for the correction"}, "notes": ["In such a compound of Nb, HSE06's gap may be too wide as well as too narrow, and the levels' depths err with it.", "The remaining notes are on the crystal's structure and ground state.", "In a wide-gap oxide of Ti, V, Nb, Ta, Mo or W, the gap in r²SCAN is typically 0 to 15% below the measured edge of absorption, by our tests."], "caution": "Some of these results are doubtful; see the notes after them.", "structure": {"cell": {"a": 5.11, "b": 6.009, "c": 5.109, "beta": 108.78}, "sites": [["Li", "2e", 0, 0.0884, 0.25], ["Li", "2e", 0, 0.6283, 0.25], ["Li", "2f", 0.5, 0.8713, 0.25], ["Nb", "2f", 0.5, 0.3416, 0.25], ["O", "4g", 0.257, 0.136, 0.0172], ["O", "4g", 0.2749, 0.3901, 0.4976]], "relaxed_in": "r²SCAN", "starting_structure": "a calculated one from the Open Quantum Materials Database"}, "values": {"host_band_gap_eV": 5.48, "stable_charges": [3, 2, -1], "further_charges_may_be_stable": true, "transition_levels": [{"charges": "+3/+2", "above_valence_band_eV": 1.6, "below_conduction_band_eV": 3.88}, {"charges": "+2/-1", "above_valence_band_eV": 1.8, "below_conduction_band_eV": 3.67}]}, "ground_state": {"method": "r²SCAN", "program": "our DFT code", "energy_above_hull_meV_per_atom": 6, "magnetic_order": "none"}, "notes_on_the_results": {"notes": ["Charges from +3 to −1 were calculated, in a supercell of 96 atoms whose images lie 9.8 Å apart. There, at one mean-value k-point, away from Γ, VASP relaxed 19 defect structures with PBEsol, and then, with r²SCAN, the best at each charge that the defect held. A relaxation stops, often at its first step in the second functional, once it is predicted to gain under 4 meV more in the first or 8 meV in the second, and that gain is counted. One that runs out of steps may have up to 50 meV left. The size correction (after Kumagai and Oba) uses a static permittivity of 15 to 29 by axis. Of two sites it is on the one that is lowest at a charge of −1, by 0.32 eV in PBEsol. Its other charges were started only there, and on another site its levels may differ.", "VASP then ran HSE06 on five of the defect's structures and on the perfect cell, with the atoms held. Those are the states that were stable in r²SCAN or might become so, and the hybrid hasn't tested any other charge. The valence-band top is the perfect cell's highest level, moved by r²SCAN's step from its k-point to the true top, and the gap of 5.5 eV is HSE06's by our DFT code.", "As the Fermi level rises through the gap, the defect's charge goes from +3 to +2, then −1. (+3/+2) lies 1.60 eV above the valence-band top and 3.88 eV below the conduction-band bottom. (+2/−1) lies 1.80 eV above the valence-band top and 3.67 eV below the conduction-band bottom. It takes more than one electron at once (negative U), and there the charge +1 lies 0.17 eV higher and 0 lies 0.01 eV higher.", "Counting from the valence-band top, the study from r²SCAN's energies, in the same gap, has (+3/+2) at 1.52 eV; (+2/0) at 1.64 eV; (0/−1) at 1.88 eV.", "At a charge of −1, it has 2 Nb at 1.93 to 2.06 Å and 4 Li at 2.12 to 2.31 Å, where O had 2 Nb at 1.99 to 2.15 Å and 4 Li at 2.12 to 2.39 Å. At a charge of +2, with one unpaired electron and 61% of the atoms' spin on one N, it has 1 O at 1.42 Å and 2 Nb at 2.07 Å, where O had 2 Nb at 1.99 to 2.15 Å and 4 Li at 2.12 to 2.39 Å (of which 4 Li are now 2.39 to 3.22 Å away), and lies 0.9 Å off the site. At a charge of +3, it has 2 O at 1.42 to 1.50 Å, 1 Nb at 2.04 Å and 1 Li at 2.11 Å, where O had 2 Nb at 1.99 to 2.15 Å and 4 Li at 2.12 to 2.39 Å (of which 3 Li are now 3.07 to 3.58 Å away and 1 Nb is now 2.29 Å away), and lies 1.3 Å off the site.", "At a charge of +3, HSE06 leaves a force of 0.8 eV/Å, net of any in the perfect cell, on an atom, so that state might gain up to some tenths of an eV by relaxing.", "No charge more positive than +3 was calculated, though it may reach one, so a level may be missing. Only the nearest neighbours are listed, so longer bonds may be left out.", "The remaining notes are on the crystal's structure and ground state.", "The crystal lies 6 meV per atom above another structure of this formula, a measured one (COD 2009724) in space group I-43m."], "on_the_method": {"known_error": "Only two deep acceptors' levels were checked, which were 0.06 and 0.13 eV deeper than measured."}}, "run_times": {"this_property": ["Our DFT code, r²SCAN single point (16 atoms, 60 k-points): 5 s on 4 vCPUs (Intel Xeon).", "Our DFT code, HSE06 single point with band energies (16 atoms, 45 k-points, bands at 6 k-points): 29 s on 16 vCPUs (AMD EPYC).", "Our DFT code, r²SCAN single point with band energies (16 atoms, 144 k-points, bands at 4 k-points): 9 s on 4 vCPUs (Intel Xeon).", "Our DFT code, r²SCAN DFPT Γ-point phonons, permittivity and Born charges with their ground state (16 atoms, 60 k-points, further k-points of its own for the field's response): 24 s on 16 vCPUs (AMD EPYC).", "pydefect, finite-size charge corrections, 25 runs: 2 to 3 s each on 4 vCPUs, summing to 60 s.", "Its runs, timed or not, include those on the perfect crystal, and the semilocal search for the defect's structures."]}}